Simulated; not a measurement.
{"formula": "SrTiO3", "space_group": "Pm-3m", "property": "the elastic constants, and the bulk, shear and Young's moduli, in HSE06", "method": {"name": "small strains in HSE06, starting from the crystal as relaxed in HSE06", "program": "dft", "run_in": "HSE06", "as_run": ["The DFT code strained the relaxed crystal in HSE06. Its stresses are corrected for a coarse k-mesh by runs of r²SCAN."], "in_general": "The crystal is relaxed in HSE06, with D3 dispersion if its ground state is in HSE06+D3 or has layers, chains or molecules, and strained slightly along each independent direction, in its magnetic order. Each cell's atoms are relaxed on a coarse k-mesh, and r²SCAN's change of stress on a fine one corrects for that, except in magnetic, correlated or nearly gapless insulators. The moduli are Hill's means at 0 K. The DFT code relaxes the crystal and each strained cell's atoms, and gives the stresses. Our own scripts combine them and fit the constants."}, "notes": ["The DFT code strained the relaxed crystal in HSE06. Its stresses are corrected for a coarse k-mesh by runs of r²SCAN."], "structure": {"cell": {"a": 3.895}, "sites": [["Sr", "1a", 0, 0, 0], ["Ti", "1b", 0.5, 0.5, 0.5], ["O", "3c", 0, 0.5, 0.5]], "relaxed_in": "HSE06", "starting_structure": "a measured one from the Crystallography Open Database"}, "values": {"bulk_modulus_in_HSE06_in_GPa": 194, "shear_modulus_in_HSE06_in_GPa": 125, "Young's_modulus_in_HSE06_in_GPa": 308}, "notes_on_the_results": {"notes": ["Elastic constants in GPa (atoms relaxed under strains of about 1%): C₁₁ = 356, C₁₂ = 112, C₄₄ = 126.", "A polycrystal, by Hill's mean: bulk modulus 194 GPa, shear modulus 125 GPa, Young's modulus 308 GPa, Poisson's ratio 0.23.", "Held at the hybrid's lattice and not its own, and with its atoms relaxed, r²SCAN gives a bulk modulus of 198 GPa and a shear modulus of 126 GPa."]}, "run_times": {"this_calculation": ["r²SCAN relaxation in a fixed cell for the elastic constants, 3 runs (5 atoms, 500 k-points, 1 step): 4 to 16 s each on 4 vCPUs (Intel Xeon), summing to 30 s.", "HSE06 relaxation in a fixed cell for the elastic constants, 2 runs (5 atoms, 5×5×5 k-mesh, 1 step): 29 to 32 s each on 16 vCPUs (Intel Xeon).", "r²SCAN single point for the elastic constants, 4 runs (5 atoms): from 2 s (5×5×5 k-mesh) to 10 s (500 k-points) on 4 vCPUs (Intel Xeon), summing to 27 s.", "Together these used 20 vCPU-minutes."]}}